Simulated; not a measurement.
{"material": "amorphous Si₀.₆Ho₀.₄O₁.₈ on Si", "family": "amorphous insulators on silicon, germanium and other cubic channels", "design": {"channel": "Si", "host": "Si", "guest": "Ho", "share": 0.4, "nitrogen": 0}, "what": "one periodic stack of amorphous Si₀.₆Ho₀.₄O₁.₈ and Si(001), with two interfaces", "formula": "Ho18O97Si115", "method": "A stack is periodic, with two abrupt interfaces on Si(001), and has no native oxide, interlayer, hydrogen or fixed charge. The insulator has just enough extra anions to take the electrons of the faces' cut bonds. The insulator was melted and quenched between the faces by the learned potential PET-MAD, with every mass set to 25 u, under restraints that keep the channel whole, its back bonds free of anions, the anions apart and the film unpolarised. Then r²SCAN relaxed it for up to about eight steps at one k-point, with the channel's inner planes held, and lined up the two sides by the potentials at their atoms. The insulator's edges are medians over 6 cells of the glass alone, which PET-MAD quenched and r²SCAN relaxed. They are from PBE0 with 1/ε∞ of exact exchange, in one snapshot of PET-MAD's zero-point and 300 K vibrations. The channel's edges are HSE06's at r²SCAN's lattice, with the valence edge raised as spin–orbit coupling raises r²SCAN's. The code is our DFT code, but for the channel's lattice and spin–orbit shift and the glass's ε∞, which are VASP's.", "check_against_measurements": {"summary": "This method failed its check, against internal photoemission from one group on 12 channels and photoemission from seven groups on silicon. Between channels, a change in the insulator's conduction edge over the channel's valence edge was 0.68 eV off (root mean square), where 0.5 was allowed and predicting no change gives 0.70. A change of insulator was 0.69 eV off for electrons, against 0.64, and 0.87 for holes, against 0.92. Without silica, both were about twice as far off as predicting no change. Against internal photoemission, the conduction edges of insulators other than silica lay 0.5 eV too low on silicon, on average, and 0.5 eV too high on germanium. Barriers for holes were 0.7 eV too high on average, and Al₂O₃'s and HfO₂'s on silicon 0.9 to 2.3 eV too high. Nine of the alloy channels weren't compared, SiGe among them. The channel's gap, which the barrier for electrons subtracts, is unchecked, as are the density, the permittivity and the bonds.", "properties": {}}, "known_limit": "Where our DFT code holds a lanthanide's 4f shell in the core, it uses pslibrary's PAW files with an added f projector. That projector was set by agreement with VASP, so a repeat in VASP isn't wholly independent.", "caveats": ["The potential feels no long-range field, and it sets where the ions near the interface end up, and so the interface's dipole. Melting eight pairs again in r²SCAN moved their mean barriers by up to 0.7 eV, and the standard errors leave that out.", "A stack has a gap if r²SCAN gives it over 0.3 eV at its one k-point. The others are averaged in, and the mean is unsound if they are the majority.", "The learned potential treated Ho as Y. DFT has Ho with its 4f shell in the core, so the edges leave out any 4f levels.", "By our own rule, a cell is partly crystallised if its cations' strongest Bragg peak is over half a perfect crystal's. Glassy ones have 0.15 to 0.4 of it, and some lie between.", "The hybrid's gaps of these glasses can miss those of real films by about 2 eV either way. Silica's is 9.9 eV against a measured 8.9 (Afanas'ev and Stesmans, 2000)."], "against_photoemission": "This very pair wasn't compared. In the check's Si₀.₆Hf₀.₄O₂ on Si, the insulator's conduction edge over the channel's valence edge is 0.28 eV above one group's measured value, and the barrier for holes is 1.22 eV above one group's measured value. In the check's SiO₂ on Si, the insulator's conduction edge over the channel's valence edge is 0.11 eV below the median of 3 series of measurements (whose values span 0.2 eV), and the barrier for holes is 1.13 eV above the median of 5 series of measurements (whose values span 0.5 eV). This design may miss by another amount.", "this_stack": {"electron_barrier_ev": 2.172, "hole_barrier_ev": 4.425, "r2scan_gap_at_one_k_point_ev": 0.531}, "mean_of_all_stacks": {"electron_barrier_ev": 2.069, "hole_barrier_ev": 4.528, "percent_with_a_gap": 100.0}, "partly_crystallised": false, "strongest_bragg_peak_of_the_cations": 0.218, "mean_atom_of_the_channel_faces": {"bonds_to_insulator_anions": 1.938, "bonds_to_insulator_cations": 0.0, "bonds_along_the_face": 0.0, "share_with_under_four_bonds": 0.188}, "largest_force_left_ev_angstrom": 0.185, "quench_ps": 13.8, "structure_from_learned_potential": {"lattice_angstrom": [[10.88, 0.0, 0.0], [0.0, 10.88, 0.0], [0.0, 0.0, 33.387]], "sites_fractional": [["Si", 0.0284, 0.0283, 0.3932], ["Si", 0.2335, 0.2199, 0.4101], ["Si", 0.0165, 0.525, 0.4066], ["Si", 0.2349, 0.723, 0.4062], ["Si", 0.528, 0.0268, 0.4104], ["Si", 0.7308, 0.2418, 0.4117], ["Si", 0.5117, 0.5216, 0.4103], ["Si", 0.7367, 0.712, 0.4089], ["Si", 0.1266, 0.3705, 0.3708], ["Si", 0.3792, 0.1221, 0.368], ["Si", 0.1296, 0.8661, 0.3648], ["Si", 0.3774, 0.6229, 0.3653], ["Si", 0.6209, 0.3771, 0.369], ["Si", 0.8666, 0.1347, 0.3666], ["Si", 0.6323, 0.8738, 0.3718], ["Si", 0.874, 0.6194, 0.3638], ["Si", 0.0024, 0.2538, 0.3267], ["Si", 0.2536, 0.0007, 0.326], ["Si", 0.9966, 0.7493, 0.3248], ["Si", 0.249, 0.4958, 0.3268], ["Si", 0.4988, 0.2517, 0.3268], ["Si", 0.75, 0.997, 0.3272], ["Si", 0.5037, 0.7545, 0.3274], ["Si", 0.7465, 0.4945, 0.3255], ["Si", 0.125, 0.125, 0.2851], ["Si", 0.375, 0.375, 0.2851], ["Si", 0.125, 0.625, 0.2851], ["Si", 0.375, 0.875, 0.2851], ["Si", 0.625, 0.125, 0.2851], ["Si", 0.875, 0.375, 0.2851], ["Si", 0.625, 0.625, 0.2851], ["Si", 0.875, 0.875, 0.2851], ["Si", 0.0, 0.0, 0.2444], ["Si", 0.25, 0.25, 0.2444], ["Si", 0.0, 0.5, 0.2444], ["Si", 0.25, 0.75, 0.2444], ["Si", 0.5, 0.0, 0.2444], ["Si", 0.75, 0.25, 0.2444], ["Si", 0.5, 0.5, 0.2444], ["Si", 0.75, 0.75, 0.2444], ["Si", 0.125, 0.375, 0.2037], ["Si", 0.375, 0.125, 0.2037], ["Si", 0.125, 0.875, 0.2037], ["Si", 0.375, 0.625, 0.2037], ["Si", 0.625, 0.375, 0.2037], ["Si", 0.875, 0.125, 0.2037], ["Si", 0.625, 0.875, 0.2037], ["Si", 0.875, 0.625, 0.2037], ["Si", 0.0, 0.25, 0.1629], ["Si", 0.25, 0.0, 0.1629], ["Si", 0.0, 0.75, 0.1629], ["Si", 0.25, 0.5, 0.1629], ["Si", 0.5, 0.25, 0.1629], ["Si", 0.75, 0.0, 0.1629], ["Si", 0.5, 0.75, 0.1629], ["Si", 0.75, 0.5, 0.1629], ["Si", 0.125, 0.125, 0.1222], ["Si", 0.375, 0.375, 0.1222], ["Si", 0.125, 0.625, 0.1222], ["Si", 0.375, 0.875, 0.1222], ["Si", 0.625, 0.125, 0.1222], ["Si", 0.875, 0.375, 0.1222], ["Si", 0.625, 0.625, 0.1222], ["Si", 0.875, 0.875, 0.1222], ["Si", 0.9966, 0.0087, 0.0829], ["Si", 0.2467, 0.2521, 0.0818], ["Si", 0.9994, 0.5021, 0.0811], ["Si", 0.2539, 0.7447, 0.0824], ["Si", 0.5052, 0.9979, 0.0809], ["Si", 0.7447, 0.2564, 0.0801], ["Si", 0.5069, 0.4987, 0.079], ["Si", 0.7464, 0.7497, 0.0805], ["Si", 0.1273, 0.3791, 0.0399], ["Si", 0.3789, 0.1297, 0.0434], ["Si", 0.123, 0.8758, 0.047], ["Si", 0.3801, 0.6266, 0.0394], ["Si", 0.6372, 0.3852, 0.0334], ["Si", 0.8781, 0.1388, 0.0411], ["Si", 0.6287, 0.8782, 0.0367], ["Si", 0.8625, 0.6148, 0.0414], ["Si", 0.9822, 0.2828, 0.9981], ["Si", 0.2607, 0.9884, 0.0087], ["Si", 0.9824, 0.762, 0.0096], ["Si", 0.2825, 0.4729, 0.0005], ["Si", 0.4865, 0.2611, 0.999], ["Si", 0.7916, 0.983, 0.0014], ["Si", 0.4731, 0.7774, 0.9978], ["Si", 0.775, 0.4847, 0.9753], ["O", 0.4748, 0.1227, 0.7686], ["Si", 0.7978, 0.3891, 0.6792], ["Si", 0.8872, 0.6188, 0.4796], ["O", 0.8047, 0.5419, 0.5106], ["O", 0.2506, 0.1593, 0.7398], ["Si", 0.0421, 0.3216, 0.87], ["Ho", 0.267, 0.5181, 0.7545], ["Ho", 0.1073, 0.0679, 0.9236], ["O", 0.1601, 0.868, 0.9229], ["O", 0.7018, 0.4986, 0.6836], ["O", 0.8799, 0.3258, 0.7868], ["O", 0.7013, 0.8627, 0.7529], ["O", 0.6984, 0.2201, 0.8183], ["O", 0.1794, 0.3714, 0.5325], ["O", 0.3821, 0.3651, 0.9897], ["Si", 0.1814, 0.1242, 0.8241], ["O", 0.0569, 0.1297, 0.7975], ["Ho", 0.5562, 0.076, 0.8364], ["Si", 0.6589, 0.8421, 0.8002], ["O", 0.9423, 0.6002, 0.6077], ["O", 0.5348, 0.1254, 0.5829], ["O", 0.7174, 0.4524, 0.8287], ["Ho", 0.9635, 0.7461, 0.563], ["O", 0.6456, 0.3695, 0.7546], ["Si", 0.5356, 0.4117, 0.5823], ["Si", 0.9603, 0.4527, 0.6066], ["O", 0.9421, 0.7544, 0.9081], ["O", 0.9043, 0.8747, 0.6132], ["O", 0.8891, 0.1134, 0.6737], ["Si", 0.0221, 0.678, 0.7589], ["O", 0.1322, 0.1498, 0.6753], ["O", 0.9365, 0.7992, 0.7656], ["Si", 0.7273, 0.3458, 0.792], ["O", 0.3671, 0.7391, 0.8645], ["O", 0.1568, 0.6939, 0.7796], ["Si", 0.7881, 0.9938, 0.9116], ["O", 0.498, 0.228, 0.8811], ["O", 0.0583, 0.4108, 0.8318], ["O", 0.1284, 0.6215, 0.4148], ["O", 0.754, 0.1223, 0.613], ["O", 0.79, 0.6284, 0.9561], ["Ho", 0.0084, 0.7401, 0.6584], ["Si", 0.7457, 0.1332, 0.6622], ["Si", 0.4187, 0.7216, 0.6994], ["O", 0.2425, 0.5198, 0.9566], ["O", 0.7315, 0.944, 0.8256], ["O", 0.9024, 0.3516, 0.7098], ["O", 0.3621, 0.8874, 0.9895], ["O", 0.3071, 0.0975, 0.9252], ["O", 0.855, 0.8392, 0.693], ["O", 0.0517, 0.6455, 0.7127], ["Si", 0.2025, 0.5083, 0.9105], ["O", 0.5229, 0.733, 0.5202], ["O", 0.9515, 0.5113, 0.4505], ["O", 0.7611, 0.6298, 0.8788], ["O", 0.6973, 0.2672, 0.6764], ["O", 0.2934, 0.2187, 0.8118], ["O", 0.2882, 0.7719, 0.4469], ["O", 0.1074, 0.4192, 0.6111], ["Si", 0.0772, 0.7448, 0.9261], ["O", 0.3718, 0.2226, 0.6711], ["Si", 0.2611, 0.8975, 0.6601], ["O", 0.8637, 0.3872, 0.635], ["O", 0.1054, 0.3962, 0.9065], ["Ho", 0.5217, 0.9577, 0.728], ["O", 0.9027, 0.2745, 0.8738], ["O", 0.9551, 0.3655, 0.5639], ["O", 0.143, 0.6396, 0.9], ["O", 0.6319, 0.132, 0.419], ["Si", 0.4484, 0.1348, 0.916], ["O", 0.7006, 0.4124, 0.9409], ["O", 0.3295, 0.9966, 0.69], ["O", 0.2971, 0.942, 0.615], ["O", 0.7514, 0.1554, 0.5352], ["O", 0.4893, 0.3741, 0.6266], ["O", 0.8767, 0.0308, 0.7523], ["Si", 0.9976, 0.4236, 0.7873], ["Si", 0.3946, 0.5945, 0.8535], ["Si", 0.6713, 0.1757, 0.5743], ["O", 0.4301, 0.3485, 0.5533], ["O", 0.9267, 0.0079, 0.8929], ["Si", 0.6713, 0.589, 0.8434], ["O", 0.5376, 0.5617, 0.862], ["O", 0.6198, 0.6231, 0.4187], ["Si", 0.2765, 0.8304, 0.5796], ["O", 0.6689, 0.6975, 0.8103], ["O", 0.3904, 0.7976, 0.7411], ["O", 0.5162, 0.1848, 0.9574], ["O", 0.2389, 0.9882, 0.8298], ["Ho", 0.3103, 0.8091, 0.8031], ["O", 0.1262, 0.1899, 0.8669], ["O", 0.2786, 0.9, 0.5379], ["O", 0.0369, 0.1981, 0.9634], ["O", 0.1064, 0.3854, 0.757], ["O", 0.4921, 0.7396, 0.952], ["O", 0.3014, 0.7581, 0.6699], ["O", 0.7854, 0.2947, 0.4521], ["Ho", 0.3734, 0.211, 0.6036], ["O", 0.7166, 0.0971, 0.8846], ["O", 0.1227, 0.1149, 0.4179], ["O", 0.3887, 0.7326, 0.5855], ["Ho", 0.3701, 0.8597, 0.9179], ["Si", 0.5279, 0.7018, 0.5669], ["O", 0.665, 0.3344, 0.5721], ["Ho", 0.873, 0.0969, 0.8295], ["O", 0.3174, 0.4963, 0.8801], ["Ho", 0.3394, 0.3885, 0.4955], ["O", 0.4115, 0.5747, 0.7073], ["O", 0.4511, 0.4783, 0.4514], ["Si", 0.1075, 0.3271, 0.5707], ["O", 0.735, 0.8508, 0.914], ["Ho", 0.7047, 0.854, 0.6431], ["Ho", 0.0158, 0.0547, 0.6274], ["O", 0.9502, 0.5633, 0.7809], ["Si", 0.8016, 0.7156, 0.916], ["O", 0.1416, 0.7725, 0.5909], ["Ho", 0.0003, 0.1938, 0.7295], ["O", 0.987, 0.7002, 0.5031], ["O", 0.6536, 0.0266, 0.6788], ["O", 0.7702, 0.0443, 0.9574], ["O", 0.5167, 0.8926, 0.801], ["O", 0.2839, 0.2603, 0.4526], ["Si", 0.2698, 0.14, 0.6921], ["O", 0.9017, 0.402, 0.9819], ["O", 0.3871, 0.3542, 0.7506], ["Si", 0.8496, 0.8907, 0.7389], ["O", 0.6328, 0.7746, 0.5916], ["O", 0.8133, 0.7191, 0.4507], ["O", 0.4753, 0.9856, 0.4523], ["Ho", 0.6972, 0.3043, 0.889], ["O", 0.064, 0.7049, 0.9728], ["O", 0.5408, 0.7921, 0.6831], ["Ho", 0.5315, 0.398, 0.6975], ["O", 0.114, 0.909, 0.6647], ["O", 0.4948, 0.0009, 0.8969], ["O", 0.3641, 0.5922, 0.8062], ["O", 0.8936, 0.8736, 0.9921], ["Si", 0.3603, 0.2193, 0.7681], ["Ho", 0.8024, 0.3423, 0.5142], ["O", 0.5531, 0.554, 0.5733], ["O", 0.1398, 0.1899, 0.5872], ["Ho", 0.4007, 0.852, 0.4905]]}, "structure_after_r2scan": {"lattice_angstrom": [[10.88, 0.0, 0.0], [0.0, 10.88, 0.0], [0.0, 0.0, 33.387]], "sites_fractional": [["Si", 0.0341, 0.0306, 0.3919], ["Si", 0.2285, 0.2289, 0.4113], ["Si", 0.0086, 0.5283, 0.4071], ["Si", 0.2358, 0.7158, 0.4068], ["Si", 0.5217, 0.0296, 0.4095], ["Si", 0.7327, 0.2349, 0.4099], ["Si", 0.5114, 0.5171, 0.4089], ["Si", 0.7281, 0.7151, 0.4069], ["Si", 0.1191, 0.3733, 0.3713], ["Si", 0.3756, 0.1299, 0.3688], ["Si", 0.133, 0.8636, 0.3661], ["Si", 0.3753, 0.6179, 0.3651], ["Si", 0.6235, 0.3747, 0.3692], ["Si", 0.8668, 0.1294, 0.3655], ["Si", 0.6248, 0.8757, 0.3715], ["Si", 0.8705, 0.6234, 0.3635], ["Si", 0.0015, 0.2529, 0.3263], ["Si", 0.2542, 0.0029, 0.3266], ["Si", 0.9977, 0.7503, 0.325], ["Si", 0.2456, 0.494, 0.3265], ["Si", 0.4994, 0.2524, 0.3266], ["Si", 0.7472, 0.9941, 0.3265], ["Si", 0.5008, 0.7518, 0.3272], ["Si", 0.7465, 0.4943, 0.3254], ["Si", 0.125, 0.125, 0.2851], ["Si", 0.375, 0.375, 0.2851], ["Si", 0.125, 0.625, 0.2851], ["Si", 0.375, 0.875, 0.2851], ["Si", 0.625, 0.125, 0.2851], ["Si", 0.875, 0.375, 0.2851], ["Si", 0.625, 0.625, 0.2851], ["Si", 0.875, 0.875, 0.2851], ["Si", 0.0, 0.0, 0.2444], ["Si", 0.25, 0.25, 0.2444], ["Si", 0.0, 0.5, 0.2444], ["Si", 0.25, 0.75, 0.2444], ["Si", 0.5, 0.0, 0.2444], ["Si", 0.75, 0.25, 0.2444], ["Si", 0.5, 0.5, 0.2444], ["Si", 0.75, 0.75, 0.2444], ["Si", 0.125, 0.375, 0.2037], ["Si", 0.375, 0.125, 0.2037], ["Si", 0.125, 0.875, 0.2037], ["Si", 0.375, 0.625, 0.2037], ["Si", 0.625, 0.375, 0.2037], ["Si", 0.875, 0.125, 0.2037], ["Si", 0.625, 0.875, 0.2037], ["Si", 0.875, 0.625, 0.2037], ["Si", 0.0, 0.25, 0.1629], ["Si", 0.25, 0.0, 0.1629], ["Si", 0.0, 0.75, 0.1629], ["Si", 0.25, 0.5, 0.1629], ["Si", 0.5, 0.25, 0.1629], ["Si", 0.75, 0.0, 0.1629], ["Si", 0.5, 0.75, 0.1629], ["Si", 0.75, 0.5, 0.1629], ["Si", 0.125, 0.125, 0.1222], ["Si", 0.375, 0.375, 0.1222], ["Si", 0.125, 0.625, 0.1222], ["Si", 0.375, 0.875, 0.1222], ["Si", 0.625, 0.125, 0.1222], ["Si", 0.875, 0.375, 0.1222], ["Si", 0.625, 0.625, 0.1222], ["Si", 0.875, 0.875, 0.1222], ["Si", 0.9965, 0.0083, 0.0831], ["Si", 0.2467, 0.2521, 0.0822], ["Si", 0.0002, 0.5009, 0.0807], ["Si", 0.2566, 0.7428, 0.0821], ["Si", 0.508, 0.9936, 0.0809], ["Si", 0.7454, 0.2546, 0.0796], ["Si", 0.5084, 0.4959, 0.0786], ["Si", 0.7498, 0.7461, 0.0801], ["Si", 0.1268, 0.3758, 0.0393], ["Si", 0.3833, 0.1326, 0.0447], ["Si", 0.1183, 0.8718, 0.0472], ["Si", 0.3797, 0.6216, 0.0386], ["Si", 0.6376, 0.3813, 0.0318], ["Si", 0.8771, 0.1346, 0.0406], ["Si", 0.6308, 0.874, 0.0359], ["Si", 0.8618, 0.6092, 0.0392], ["Si", 0.9841, 0.2744, 0.9976], ["Si", 0.2782, 0.9726, 0.0188], ["Si", 0.9794, 0.7584, 0.0089], ["Si", 0.2812, 0.468, 1.0], ["Si", 0.4861, 0.2595, 0.9984], ["Si", 0.7918, 0.9801, 0.0005], ["Si", 0.4773, 0.7693, 0.9973], ["Si", 0.7769, 0.4803, 0.9766], ["O", 0.47, 0.132, 0.769], ["Si", 0.7874, 0.4035, 0.677], ["Si", 0.8625, 0.6178, 0.4786], ["O", 0.7667, 0.5352, 0.503], ["O", 0.251, 0.1716, 0.7369], ["Si", 0.0355, 0.3245, 0.8691], ["Ho", 0.2591, 0.5262, 0.7546], ["Ho", 0.1023, 0.0674, 0.9194], ["O", 0.1569, 0.8695, 0.9231], ["O", 0.6956, 0.5158, 0.684], ["O", 0.8735, 0.3341, 0.7843], ["O", 0.6921, 0.872, 0.7521], ["O", 0.6953, 0.2225, 0.8169], ["O", 0.2107, 0.3331, 0.5488], ["O", 0.38, 0.3606, 0.9877], ["Si", 0.1736, 0.1314, 0.8217], ["O", 0.0489, 0.1397, 0.7955], ["Ho", 0.5546, 0.0784, 0.8365], ["Si", 0.651, 0.8462, 0.7993], ["O", 0.944, 0.6089, 0.6067], ["O", 0.5114, 0.1717, 0.5821], ["O", 0.7103, 0.455, 0.8278], ["Ho", 0.9626, 0.7611, 0.5644], ["O", 0.6394, 0.3766, 0.7537], ["Si", 0.551, 0.4528, 0.5834], ["Si", 0.9513, 0.4613, 0.6048], ["O", 0.9402, 0.7535, 0.907], ["O", 0.8901, 0.8765, 0.6153], ["O", 0.8642, 0.1261, 0.6758], ["Si", 0.014, 0.688, 0.7599], ["O", 0.1112, 0.1554, 0.6773], ["O", 0.9274, 0.8086, 0.7673], ["Si", 0.7209, 0.3498, 0.7911], ["O", 0.361, 0.7435, 0.8644], ["O", 0.1495, 0.7023, 0.7802], ["Si", 0.7852, 0.9932, 0.9101], ["O", 0.4943, 0.2263, 0.881], ["O", 0.0508, 0.4147, 0.8311], ["O", 0.1239, 0.6202, 0.4164], ["O", 0.7315, 0.1393, 0.613], ["O", 0.7877, 0.625, 0.9543], ["Ho", 0.0023, 0.7485, 0.6587], ["Si", 0.7236, 0.1488, 0.662], ["Si", 0.4077, 0.7351, 0.7006], ["O", 0.241, 0.5164, 0.9559], ["O", 0.7251, 0.9471, 0.8248], ["O", 0.8944, 0.3639, 0.7062], ["O", 0.3651, 0.8833, 0.9906], ["O", 0.3027, 0.0926, 0.9252], ["O", 0.8524, 0.8531, 0.6939], ["O", 0.0417, 0.658, 0.7134], ["Si", 0.1995, 0.508, 0.9101], ["O", 0.5242, 0.7539, 0.5216], ["O", 0.9409, 0.5151, 0.4509], ["O", 0.7588, 0.6319, 0.8769], ["O", 0.6807, 0.2857, 0.6752], ["O", 0.2845, 0.2269, 0.8099], ["O", 0.2949, 0.7527, 0.4484], ["O", 0.0887, 0.404, 0.6145], ["Si", 0.0745, 0.7449, 0.9258], ["O", 0.3416, 0.2487, 0.6649], ["Si", 0.2547, 0.9081, 0.6577], ["O", 0.8451, 0.4035, 0.6315], ["O", 0.1008, 0.3971, 0.9056], ["Ho", 0.5094, 0.9689, 0.7291], ["O", 0.8966, 0.2756, 0.8725], ["O", 0.9549, 0.3862, 0.5591], ["O", 0.1419, 0.6404, 0.8997], ["O", 0.6304, 0.1295, 0.4195], ["Si", 0.4441, 0.1323, 0.9157], ["O", 0.7045, 0.4091, 0.94], ["O", 0.3213, 0.014, 0.6857], ["O", 0.2923, 0.9378, 0.6121], ["O", 0.7254, 0.1749, 0.5345], ["O", 0.4893, 0.4155, 0.6265], ["O", 0.8681, 0.0401, 0.7539], ["Si", 0.9906, 0.4322, 0.7868], ["Si", 0.3885, 0.599, 0.853], ["Si", 0.6537, 0.2036, 0.5747], ["O", 0.4453, 0.4088, 0.5512], ["O", 0.9222, 0.0086, 0.8897], ["Si", 0.6664, 0.5929, 0.8422], ["O", 0.5321, 0.5674, 0.8606], ["O", 0.6142, 0.6239, 0.4178], ["Si", 0.2678, 0.8251, 0.5789], ["O", 0.6623, 0.701, 0.8086], ["O", 0.3773, 0.8133, 0.7416], ["O", 0.5131, 0.1795, 0.9571], ["O", 0.2289, 0.9945, 0.8275], ["Ho", 0.3017, 0.8156, 0.8037], ["O", 0.1202, 0.1933, 0.8653], ["O", 0.259, 0.8833, 0.5355], ["O", 0.041, 0.1868, 0.9632], ["O", 0.0985, 0.3964, 0.7559], ["O", 0.4894, 0.7389, 0.9504], ["O", 0.2934, 0.77, 0.6706], ["O", 0.7942, 0.2849, 0.45], ["Ho", 0.3623, 0.2799, 0.5995], ["O", 0.7127, 0.098, 0.8835], ["O", 0.123, 0.1169, 0.4182], ["O", 0.3807, 0.7269, 0.5842], ["Ho", 0.3678, 0.8596, 0.9185], ["Si", 0.5264, 0.7283, 0.5685], ["O", 0.6687, 0.36, 0.5743], ["Ho", 0.8667, 0.0991, 0.8281], ["O", 0.3133, 0.4974, 0.8789], ["Ho", 0.3386, 0.4022, 0.4957], ["O", 0.4021, 0.5884, 0.7089], ["O", 0.4512, 0.4715, 0.4504], ["Si", 0.087, 0.3123, 0.574], ["O", 0.7331, 0.8502, 0.9123], ["Ho", 0.6929, 0.866, 0.6468], ["Ho", 0.9902, 0.0563, 0.6318], ["O", 0.9432, 0.5722, 0.7818], ["Si", 0.7992, 0.714, 0.9152], ["O", 0.1359, 0.7666, 0.5935], ["Ho", 0.9845, 0.2053, 0.7291], ["O", 0.9554, 0.6898, 0.5077], ["O", 0.6339, 0.0404, 0.6789], ["O", 0.7716, 0.0423, 0.9561], ["O", 0.5096, 0.8983, 0.8008], ["O", 0.2678, 0.2746, 0.4552], ["Si", 0.2555, 0.1554, 0.6886], ["O", 0.9032, 0.3911, 0.9802], ["O", 0.383, 0.3655, 0.7503], ["Si", 0.842, 0.9002, 0.74], ["O", 0.6075, 0.8236, 0.5942], ["O", 0.8047, 0.7254, 0.449], ["O", 0.4607, 0.9904, 0.4507], ["Ho", 0.6938, 0.305, 0.8887], ["O", 0.0625, 0.7029, 0.9722], ["O", 0.5319, 0.803, 0.6851], ["Ho", 0.5266, 0.4203, 0.6984], ["O", 0.1073, 0.9161, 0.6631], ["O", 0.4896, 0.9996, 0.8956], ["O", 0.3555, 0.5986, 0.8057], ["O", 0.894, 0.8712, 0.9903], ["Si", 0.3557, 0.229, 0.7669], ["Ho", 0.7986, 0.345, 0.51], ["O", 0.5875, 0.5938, 0.5796], ["O", 0.0678, 0.1725, 0.5867], ["Ho", 0.3935, 0.856, 0.4896]]}, "definitions": "The barrier for holes is the channel's valence edge less the insulator's, and that for electrons is the insulator's conduction edge less the channel's. By our own rule, the glass's valence edge passes over one filled level for every 20 anions, which in oxides usually puts it 0.2 to 0.7 eV under the highest, and with nitrogen can put it further. Its conduction edge passes over up to as many empty levels that are spread over fewer than ten atoms.", "run_times": ["r²SCAN and HSE06 on the channel's crystal in our DFT code (8 atoms): 26 s on 16 vCPUs (Intel Xeon).", "melt, quench and vibrations of the glass with PET-MAD, 6 runs (112 atoms): 2,403 to 2,603 s each on 4 vCPUs (AMD EPYC).", "r²SCAN relaxation of the glass in our DFT code, 6 runs (112 atoms): 119 to 552 s each on 16 vCPUs (AMD EPYC, Intel Xeon).", "levels of the glass in our DFT code, once with HSE06 and twice with dielectric-dependent PBE0, 6 runs (112 atoms): 223 to 451 s each on 16 vCPUs (AMD EPYC, Intel Xeon).", "melt and quench of the insulator on the channel with PET-MAD, 10 runs (230 atoms): 1,124 to 1,231 s each on 16 vCPUs (AMD EPYC).", "r²SCAN relaxation of the stack in our DFT code, 10 runs (230 atoms): 161 to 408 s each on 16 vCPUs (AMD EPYC, Intel Xeon)."]}